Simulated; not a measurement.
{"formula": "Nb2FeSi3", "space_group": "P6_3/mmc", "property": "electric field gradients and quadrupole couplings", "method": {"name": "r²SCAN", "program": "dft", "known_error": "In our tests on 74 crystals, 83 quadrupole couplings of various elements lay typically 10% from the measured ones, and within 25% four times in five, though small ones can be far off."}, "notes": ["The gradients are for atoms at rest. Vzz is the tensor's principal value of largest size. A coupling is the size of eQVzz/h, for the isotope's tabulated quadrupole moment Q (Stone, IAEA, INDC(NDS)-0833, 2021).", "The remaining notes are on the crystal's structure and ground state.", "r²SCAN puts the magnetic metals Cr, Fe and Co too low in energy beside many of their compounds, so one that has been made can seem unstable, most of all where that element is among its competing phases."], "caution": "Some of these results are doubtful; see the notes after them.", "values": {"sites": {"Nb": {"Vzz_1e21_V_per_m2": -3.94, "asymmetry": 0.0, "Vzz_axis": "along c (towards a neighbouring Nb)", "isotope": "93Nb", "quadrupole_coupling_size_MHz": 30.5, "highest_NQR_line_MHz": 5.08}, "Fe": {"Vzz_1e21_V_per_m2": -4.2, "asymmetry": 0.0}, "Si": {"Vzz_1e21_V_per_m2": -3.84, "asymmetry": 0.11}}}, "structure": {"cell": {"a": 4.929, "c": 7.488}, "sites": [["Nb", "4f", "1/3", "2/3", 0.0678], ["Fe", "2a", 0, 0, 0], ["Si", "6h", 0.8328, 0.6656, 0.25]], "relaxed_in": "r²SCAN", "starting_structure": "a calculated one from the Open Quantum Materials Database"}, "ground_state": {"method": "r²SCAN", "program": "dft", "energy_above_hull_meV_per_atom": 27, "magnetic_order": "none"}, "notes_on_the_results": {"notes": ["By Löwdin's projections, Nb's d orbitals hold 4.52 electrons, and dxy + dx²−y² − (dxz + dyz)/2 − dz² is −0.22, with z along the axis of Vzz. These counts move charge from anions to cations, so they compare only between sites with like neighbours, and to about 0.03 electron. A positive imbalance makes Vzz more positive, but uneven p orbitals, which aren't counted, often outweigh it.", "At Fe and Si, a coarser mesh of k-points may change the gradient by up to a quarter, or by 0.04 × 10²¹ V/m² where it is small."]}, "run_times": {"this_property": ["r²SCAN single point with electric field gradients (12 atoms, 1,521 k-points): 8 s on 16 vCPUs (AMD EPYC).", "r²SCAN single point with electric field gradients (12 atoms, 700 k-points): 14 s on 4 vCPUs (AMD EPYC).", "r²SCAN single point (12 atoms, 700 k-points): 17 s on 4 vCPUs (AMD EPYC).", "Together these used 4.2 vCPU-minutes."]}}